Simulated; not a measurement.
{"formula": "C6H6CoN8O4", "space_group": "C2/c", "property": "relaxed structure and formation energy", "method": {"name": "r²SCAN+rVV10", "program": "dft", "known_error": "On molecular and organic crystals with hydrogen in our tests, none with a Hubbard U, it put 14 formation energies 0.1 eV per atom below their measured enthalpies, and made volumes 5% too small, on average. Its competing phases and elements may have used one too. Put on one zero, their energies agreed within 0.13 meV per atom in nine of ten, but about one magnetic run in fifty ended in another state."}, "notes": ["The hull is built from a list of measured and predicted phases of these elements, in the same method. Most of those were relaxed by a learned potential and then loosely by DFT, which in a few left the potential's cell as it was.", "In our tests the cohesive energies of 22 transition metals missed by 0.4 eV per atom on average, and a compound carries its elements' errors in proportion.", "The formation energy leaves out zero-point energy, which matters with so much hydrogen.", "An organic compound can lie far above the hull and still keep, since its bonds change only over high barriers.", "The groups are judged by their atoms' distances, and leave out bonds to metals.", "A label such as C1 counts that element's sites, in the structure's order.", "The formation energy is relative to ferromagnetic fcc Co (lower in r²SCAN+rVV10 than its usual form), graphite, O₂ molecules, N₂ molecules and H₂ molecules.", "Our list of phases has no other structure of this formula, so none was compared.", "Without a U, the gap in r²SCAN+rVV10 of a compound with moments on an open d shell can be several times too narrow.", "r²SCAN+rVV10 can choose the wrong magnetic order, or give one to a crystal that really has none."], "caution": "Some of these results are doubtful; see the notes after them.", "values": {"formation_energy_eV_per_atom": -0.25, "energy_above_hull_meV_per_atom": 276, "cohesive_energy_eV_per_atom": 4.85, "band_gap_eV": 1.64, "gap_is_direct": false, "least_direct_gap_eV": 1.68, "density_g_per_cm3": 2.17, "volume_Å3_per_atom": 9.59, "magnetic_order": "ferromagnetic", "kind_of_order_is_decided_in_this_method": false, "net_moment_μB_per_formula_unit": 3.0, "covalent_groups_of_non_metals_per_formula_unit": {"C3H3N4O2": 2}, "dimensions_of_bonding": 3, "is_polar": false, "nearest_neighbours_Å": {"C–H": 1.08, "C–O": 1.25, "N–N": 1.29, "C–N": 1.32, "Co–O": 2.05}, "neighbours": {"Co": "4 O (2 at 2.05 and 2 at 2.08 Å) and 2 N at 2.12 Å [CoO₄N₂ octahedron, angles 86 to 93°]", "C1": "2 O at 1.25 Å (126° apart) and 1 C at 1.53 Å", "C2": "2 H at 1.09 Å (109° apart), 1 N at 1.45 Å and 1 C at 1.53 Å (N–C–C 112°)", "C3": "1 H at 1.08 Å and 2 N at 1.32 and 1.34 Å (N–C–N 108°)", "O1 and O2": "1 C at 1.25 Å and 1 Co at 2.05 to 2.08 Å (C–O–Co 128 to 135°)", "N1 and N4": "2 N at 1.29 to 1.36 Å (107 to 110° apart)", "N2": "1 C at 1.32 Å, 1 N at 1.36 Å (C–N–N 106°) and 1 Co at 2.12 Å", "N3": "2 C at 1.34 and 1.45 Å and 1 N at 1.34 Å", "H1, H2 and H3": "1 C at 1.08 to 1.09 Å"}, "lowest_mixture_of_other_formulas": [{"formula": "NH4CH2O2N", "space_group": "Ibam", "share_of_atoms": 0.44, "formation_energy_eV_per_atom": -0.731, "structure_is_from": "the Materials Project"}, {"formula": "N2", "space_group": "P4_2/mnm", "share_of_atoms": 0.24, "formation_energy_eV_per_atom": -0.047, "structure_is_from": "the Materials Project"}, {"formula": "C", "share_of_atoms": 0.184}, {"formula": "CoCO3", "space_group": "R-3c", "share_of_atoms": 0.08, "formation_energy_eV_per_atom": -1.426, "structure_is_from": "the Materials Project"}, {"formula": "Co3O4", "space_group": "Fd-3m", "share_of_atoms": 0.056, "formation_energy_eV_per_atom": -1.409, "structure_is_from": "the Materials Project"}], "energy_above_that_mixture_meV_per_atom": 276}, "measured": ["Measured at an unlisted temperature: a = 14.406 Å, b = 8.383 Å, c = 9.478 Å and β = 118.56° (Hu et al., Journal of Solid State Chemistry, 2015; COD 1561688). The relaxed volume is 4.6% smaller. In the measured cell, the relaxed fractional coordinates put every atom but H within 0.16 Å of its measured place, and every H within 0.25 Å. A measured place of H is often rough, above all where it was found with X-rays, which hardly see H and put it too near the atom that it is bonded to.", "Measured: volume 10.05 Å³/atom (293 K, diffraction)."], "structure": {"cell": {"a": 14.333, "b": 8.017, "c": 9.486, "beta": 118.39}, "sites": [["Co", "4e", 0, 0.0452, 0.25], ["C", "8f", 0.0258, 0.2269, 0.5447], ["C", "8f", 0.0918, 0.3538, 0.6751], ["C", "8f", 0.2158, 0.1232, 0.2551], ["O", "8f", 0.0303, 0.1301, 0.9233], ["O", "8f", 0.0287, 0.2348, 0.415], ["N", "8f", 0.169, 0.4813, 0.0408], ["N", "8f", 0.1644, 0.0444, 0.3195], ["N", "8f", 0.1815, 0.4152, 0.6597], ["N", "8f", 0.2383, 0.0424, 0.9461], ["H", "8f", 0.0407, 0.4596, 0.6647], ["H", "8f", 0.1209, 0.2988, 0.7934], ["H", "8f", 0.1815, 0.1977, 0.1478]], "relaxed_in": "r²SCAN+rVV10", "before_relaxation": {"source": "a measured one from the Crystallography Open Database", "space_group": "C2/c", "cell": {"a": 14.406, "b": 8.383, "c": 9.478, "beta": 118.56}, "sites": [["Co", "4e", 0, 0.0387, 0.25], ["C", "8f", 0.0281, 0.2199, 0.546], ["C", "8f", 0.0913, 0.3447, 0.6725], ["C", "8f", 0.2178, 0.122, 0.2596], ["O", "8f", 0.0316, 0.1336, 0.9242], ["O", "8f", 0.0359, 0.2191, 0.4205], ["N", "8f", 0.1652, 0.4872, 0.0398], ["N", "8f", 0.1672, 0.0408, 0.3202], ["N", "8f", 0.1799, 0.4086, 0.6564], ["N", "8f", 0.2423, 0.0426, 0.9451], ["H", "8f", 0.0447, 0.4317, 0.6647], ["H", "8f", 0.118, 0.2974, 0.7782], ["H", "8f", 0.1867, 0.1901, 0.1716]]}}, "notes_on_the_results": {"notes": ["DFT reaches this structure both by itself and after a learned potential has taken the relaxation's first steps. No distortion of lower symmetry was looked for, except any that an order of spins or orbitals brings, so the crystal may be unstable against one.", "Another state ties with parallel spins, which are shown by convention.", "The relaxed crystal is itself among the listed phases, and the Materials Project or the COD lists a sample in its space group.", "The magnetic order is undecided, since the lowest states are too close to rank with confidence.", "The band gap is indirect, from the zone-boundary point k = (0, 0, 0.5) to a point near k = (0, 0.69, 0). Both edges of the gap belong to the minority spin. The least direct gap within one spin lies at a point near k = (0.93, 0.25, −0.28). Here k is in the reciprocal axes of the conventional cell."]}, "run_times": {"relaxation_and_ground_state": ["The learned potential PET-OMat, first guess at the structure, which DFT may not use (50 atoms): 26 s on 4 vCPUs (AMD EPYC).", "r²SCAN+rVV10 single point, 16 runs: from 7 s (50 atoms, 16 k-points, light settings) to 98 s (100 atoms, 48 k-points, spin-polarised) on 16 vCPUs (AMD EPYC), summing to 8.0 min.", "r²SCAN+rVV10 relaxation, 3 runs (50 atoms, spin-polarised): from 54 s (3×3×3 k-mesh, 10 steps) to 65 s (24 k-points, 13 steps) on 16 vCPUs (AMD EPYC), summing to 2.9 min.", "r²SCAN+rVV10 single point with band energies, 3 runs (50 atoms, 96 k-points, spin-polarised): from 43 s (bands at 15 k-points) to 62 s (bands at 60 k-points) on 16 vCPUs (AMD EPYC), summing to 2.8 min.", "Together these used 3.7 vCPU-hours."]}}